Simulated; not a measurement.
{"formula": "Sr4CaYCu4Co2O14", "space_group": "C2/m", "property": "band gap", "method": {"name": "HSE06, without phonons or spin–orbit coupling", "program": "dft", "known_error": "In our tests HSE06 and r²SCAN disagreed on which magnets are half-metals, as on Co₂MnSi and Co₂FeSi, and we have no test of one spin's gap against measurement."}, "notes": ["HSE06 exaggerates a metal's splitting of the spins, and can make a half-metal of one that really has no such gap, or no moments.", "The calculation keeps the crystal's symmetry, so it could miss a gap that needs orbitals or charges to order, or atoms to pair.", "The remaining notes are on the crystal's structure and ground state.", "r²SCAN binds monovalent Cu in oxides too weakly against divalent Cu and the metal, by about 0.1 eV for each Cu atom in our test against measurement. So it makes Cu₂O unstable against CuO and Cu, though the real one is stable.", "r²SCAN+U can choose the wrong magnetic order, or give one to a crystal that really has none."], "caution": "Some of these results are doubtful; see the notes after them.", "values": {"band_gap_eV": 0.0, "gap_of_one_spin_eV": 1.22, "sizes_of_the_largest_moments_within_atomic_spheres_μB": {"Co": 2.84, "Cu": 0.64, "O": 0.32}}, "structure": {"cell": {"a": 7.62, "b": 7.575, "c": 12.132, "beta": 108.41}, "sites": [["Sr", "4i", 0.1423, 0, 0.2983], ["Sr", "4i", 0.3396, 0, 0.6978], ["Ca", "2a", 0, 0, 0], ["Y", "2b", 0, 0.5, 0], ["Cu", "8j", 0.1775, 0.2504, 0.8562], ["Co", "4h", 0, 0.3102, 0.5], ["O", "4i", 0.1903, 0, 0.8731], ["O", "4i", 0.3212, 0, 0.1316], ["O", "4i", 0.3253, 0, 0.4984], ["O", "8j", 0.0657, 0.2543, 0.1302], ["O", "8j", 0.0732, 0.2355, 0.6497]], "relaxed_in": "r²SCAN+U (U = 2.3 eV on Co)", "starting_structure": "a calculated one from the Materials Project"}, "ground_state": {"method": "r²SCAN+U", "program": "dft", "energy_above_hull_meV_per_atom": 17, "band_gap_eV": 0.0, "magnetic_order": "ferrimagnetic"}, "notes_on_the_results": {"notes": ["It is a half-metal in HSE06: the majority spin has a gap of 1.22 eV, with the Fermi level about 0.5 eV above the gap's lower edge.", "The moments change markedly in HSE06: one on Cu is 0.63 μB, against 0.28 μB in r²SCAN+U.", "In r²SCAN+U it isn't a half-metal.", "HSE06's run for the gap ends with other moments than the ground state's: the net moment per formula unit goes from 7.80 to 5.00 μB.", "The remaining notes are on the crystal's structure and ground state.", "The crystal comes out as a metal with its U, which suits insulators: a U favours moments, and an order of charges or orbitals that would open a gap can be missed."]}, "run_times": {"this_property": ["HSE06 single point with band energies (26 atoms, 48 k-points, bands at 6 k-points, spin-polarised): 29 min on 16 vCPUs (AMD EPYC).", "HSE06 single point with band energies (26 atoms, 48 k-points, bands at 6 k-points, spin-polarised): 12 min on 32 vCPUs (AMD EPYC).", "PBEsol+U single point, 2 runs (26 atoms, 9 k-points, spin-polarised): 19 to 20 s each on 4 vCPUs (AMD EPYC).", "PBEsol+U search for the lowest filling of the orbitals (26 atoms, 9 k-points, spin-polarised, light settings): 2.0 min on 4 vCPUs (AMD EPYC).", "Together these used 14 vCPU-hours."]}}